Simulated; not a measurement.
{"formula": "ZnAlPS", "space_group": "R3m", "property": "surface energy and band edges", "of": {"face": "(1 1 -2 0)", "termination": "ZnAlPS, with ZnAlPS at 1.92 Å beneath it as cut"}, "method": {"name": "r²SCAN on a slab, with HSE06 for the band edges that are marked so", "program": "dft", "known_error": "In our tests on ten faces, ionisation energies were on average 0.4 eV off in HSE06 and 0.8 in r²SCAN, and up to 1.1 and 1.7 too low (MgO), and seven faces' affinities 0.3 and 0.4 eV off on average, and up to 0.9 and 1.2; the surface energy is untested."}, "notes": ["The band edges are the crystal's own, and leave out the face's states in the gap.", "The cut breaks 4.8 Al–P (2.35 Å) and 4.8 Zn–S (2.38 Å) bonds per nm², for the two new faces together.", "The slab is bare and stoichiometric. A learned potential (PET-OMat) chose its cut and starting positions, from which r²SCAN relaxed it, with its middle held. A reconstruction may have been missed.", "The remaining notes are on the crystal's structure and ground state.", "The gap in r²SCAN is typically 20 to 30% too narrow, by our tests."], "values": {"surface_energy_J_per_m2": 0.79, "ionisation_energy_eV": 6.02, "electron_affinity_eV": 3.46, "ionisation_energy_hse06_eV": 6.32, "electron_affinity_hse06_eV": 3.32, "gap_at_face_eV": 2.28, "empty_surface_states_below_conduction_bottom_eV": 0.29, "tensile_surface_stress_averaged_over_directions_N_per_m": 0.4, "outer_atoms_move_out_from_slab_middle_A": {"Al": -0.44, "S": 0.03, "Zn": -0.45, "P": 0.23}}, "structure": {"cell": {"a": 3.847, "c": 18.768}, "sites": [["Zn", "3a", 0, 0, 0], ["Al", "3a", 0, 0, 0.4977], ["P", "3a", 0, 0, 0.1243], ["S", "3a", 0, 0, 0.6207]], "relaxed_in": "r²SCAN", "starting_structure": "a calculated one, made by putting other elements into a structure from the Materials Project or the Crystallography Open Database and relaxing it with the learned potential PET-OMat", "slab": {"atoms": 40, "thickness_A": 19.2, "surface_cell": {"a": 6.64, "b": 6.66, "gamma": 109.5}}}, "ground_state": {"method": "r²SCAN", "program": "dft", "energy_above_hull_meV_per_atom": 0, "magnetic_order": "none"}, "run_times": {"this_property": ["The learned potential PET-OMat, first guess at the structure, which DFT may not use (4 atoms): 9 s on 4 vCPUs (Intel Xeon).", "The learned potential PET-OMat, screening and relaxations of candidate slabs, 4 runs (at most 128 atoms): from 21 s (1 face) to 2.2 min (12 faces) on 16 vCPUs (AMD EPYC), summing to 3.9 min.", "r²SCAN relaxation in a fixed cell, 5 runs (cell with vacuum): from 14 s (20 atoms, 15 k-points, 6 steps) to 53 s (28 atoms, 60 k-points, 3 steps) on 16 vCPUs (AMD EPYC), summing to 2.4 min.", "r²SCAN single point, 9 runs: from 6 s (4 atoms, 208 k-points) to 59 s (4 atoms, 2,835 k-points) on 4 vCPUs (AMD EPYC), summing to 3.6 min.", "r²SCAN single point, 11 runs (cell with vacuum): from 10 s (20 atoms, 24 k-points) to 2.0 min (36 atoms, 105 k-points) on 16 vCPUs (AMD EPYC), summing to 9.3 min.", "r²SCAN single point with band energies, 2 runs (cell with vacuum): 59 s (40 atoms, 16 k-points, bands at 20 k-points) and 1.9 min (28 atoms, 135 k-points, bands at 35 k-points) on 16 vCPUs (AMD EPYC).", "r²SCAN single point with band energies (4 atoms, 108 k-points, bands at 1 k-point): 6 s on 4 vCPUs (AMD EPYC).", "HSE06 single point (4 atoms, 108 k-points): 6 s on 16 vCPUs (AMD EPYC).", "HSE06 single point, 2 runs (cell with vacuum): 2.2 min (28 atoms, 4 k-points) and 12 min (20 atoms, 24 k-points) on 16 vCPUs (AMD EPYC).", "Together these used 9.0 vCPU-hours.", "These runs were for 5 cuts of its faces together."]}}